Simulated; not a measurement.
{"material": "amorphous Sn₆₃In₁₉Al₁₈ oxide", "family": "amorphous oxide semiconductors", "design": {"base": "Sn", "second": "Al", "second_percent": 18, "third": "In", "third_percent": 19, "fourth": null, "fourth_percent": 0}, "nominal_atomic_percent": {"Al": 6.39, "In": 6.75, "O": 64.48, "Sn": 22.38}, "method": "One cell of this glass, which learned potentials quenched from the melt and DFT then relaxed. One cell's values scatter about the glass's. Springs kept the hot anions from pairing. So fast a quench leaves more disorder than a real glass has, and the composition may really crystallise or unmix. VASP then calculated the cells in r²SCAN+rVV10 at one k-point, without spin. A cell counts as relaxed if no force is over 0.15 eV/Å. A learned potential proposes how the ions follow a strain or a field, and directions in which it slides are pinned. That can leave one cell's modulus a fifth too high. The moduli are Voigt's averages, an upper bound. Neighbours are counted within 1.32 times the cation's usual distance to its three nearest anions, and their means are over the cations. The mean bond length averages each kind of bond's median. The formation energy is from the elements' crystals and molecules, whose runs had their own cutoff and k-meshes, with no correction. The electrons' responses are plain r²SCAN's. ε∞ is from our DFT code, by perturbation theory on a 3×3×3 mesh, with the cells as VASP had relaxed them. The ions' part of κ is VASP's, with Born charges from a finite field at one k-point. The spectrum is VASP's, of independent electrons on a 3×3×3 mesh, with the empty bands raised by HSE06's shift. Tauc's line is fitted where α is 30,000 to 200,000 per cm, and no gap is given where it ends well below the cells' lowest transitions. The index is at 633 nm, from our DFT code's ε∞, with that spectrum's dispersion.", "check_against_measurements": {"summary": "Against measurements on dense films and bulk glasses of oxides and oxynitrides, this method's mean error, and its root-mean-square error in a change, were: density 1% low and 5% (45 cases); Young's modulus 18% low and 21% (29 cases); index 1% high and 3% (34 cases); dielectric constant κ 3% low and 37% (76 cases); Tauc gap 13% low and 23% (31 cases, and 1 with no value). Over amorphous materials of all sorts, they were 1% high and 2% for 50 bond lengths, and 1% high and 13% for 53 coordination numbers. No formation energy or thermal conductivity was compared. Those cases had ε∞ from VASP's finite field at one k-point, so the index and κ with our DFT code's ε∞ haven't been compared with measurements.", "properties": {"density": {"bar": "met", "least_change_taken_as_resolved": "12%"}, "Young's modulus": {"bar": "missed, with an error in a change of 21% (23% among films), against a bar of 11% and 64% for predicting no change", "least_change_taken_as_resolved": "26%"}, "refractive index": {"bar": "missed, with an error in a change of 4.1% among films, against a bar of 3.5% and 19% for predicting no change", "least_change_taken_as_resolved": "7%"}, "dielectric constant κ": {"bar": "missed, with an error in a change of 37% (45% among films), against a bar of 15% and 90% for predicting no change", "least_change_taken_as_resolved": "57%"}, "mean bond length": {"bar": "missed, with an error in a change of 2.7% among films, against a bar of 2% and 22% for predicting no change", "least_change_taken_as_resolved": "4%"}, "mean coordination number": {"bar": "missed, with an error in a change of 13% (15% among films), against a bar of 10% and 69% for predicting no change", "least_change_taken_as_resolved": "17%"}}}, "atoms_in_the_cell": {"Al": 6, "In": 6, "O": 62, "Sn": 22}, "density_g_per_cm3": 6.157, "youngs_modulus_gpa": 107.158, "mean_coordination": 5.588, "mean_bond_length_angstrom": 2.048, "formation_energy_ev_per_atom": -1.951, "static_dielectric_constant": 19.83, "refractive_index": 2.078, "bulk_modulus_gpa": 102.853, "shear_modulus_gpa": 40.395, "electronic_dielectric_constant": 4.121, "hse06_gap_between_levels_at_gamma_ev": 2.427, "failures": [], "structure_from_the_learned_potential": {"cubic_cell_side_angstrom": 10.65, "positions_angstrom": {"Al": [[9.999, 4.083, 8.526], [5.868, 9.405, 3.384], [6.898, 6.992, 5.925], [5.605, 3.695, 2.516], [5.57, 5.52, 10.437], [8.497, 6.517, 10.428]], "In": [[1.44, 6.743, 10.557], [9.554, 1.714, 6.589], [7.533, 9.922, 7.299], [4.884, 0.225, 8.52], [2.147, 1.991, 6.613], [6.71, 3.197, 8.35]], "O": [[0.572, 7.854, 9.037], [10.647, 9.898, 3.608], [0.098, 8.79, 6.571], [6.799, 2.922, 1.368], [3.008, 5.381, 4.637], [2.935, 4.095, 6.948], [4.124, 0.227, 10.561], [5.156, 8.098, 2.324], [5.054, 0.082, 2.401], [7.818, 5.565, 5.845], [5.702, 10.164, 4.947], [6.331, 1.085, 7.133], [7.801, 4.891, 2.851], [1.858, 2.799, 2.829], [9.024, 2.772, 4.772], [2.58, 8.409, 0.816], [8.106, 7.968, 6.781], [1.546, 5.523, 1.666], [7.592, 9.705, 2.738], [8.015, 0.705, 0.465], [9.095, 7.295, 3.79], [10.069, 3.211, 2.018], [8.993, 0.457, 8.252], [0.98, 4.638, 9.682], [1.007, 0.091, 9.135], [2.576, 9.964, 3.486], [5.311, 5.261, 1.526], [7.285, 5.176, 10.395], [9.238, 5.729, 8.932], [0.67, 1.637, 5.202], [9.084, 3.09, 9.932], [3.38, 9.129, 8.902], [9.619, 5.633, 0.96], [5.847, 3.448, 6.281], [5.927, 1.765, 9.577], [5.675, 9.074, 7.758], [7.652, 7.372, 1.221], [1.216, 7.5, 4.194], [2.984, 6.251, 9.071], [2.97, 3.15, 10.625], [5.179, 7.218, 10.002], [0.401, 2.774, 7.722], [5.042, 4.476, 9.094], [0.66, 2.082, 10.585], [3.687, 1.869, 4.914], [10.115, 10.145, 0.703], [0.165, 5.749, 6.973], [8.58, 8.151, 9.648], [5.318, 6.44, 6.681], [8.561, 10.577, 5.568], [6.234, 9.721, 0.127], [0.238, 5.009, 4.226], [2.245, 10.431, 6.476], [0.17, 7.834, 1.429], [2.608, 7.684, 6.687], [8.53, 3.411, 7.455], [3.309, 1.702, 8.329], [5.61, 4.954, 4.008], [2.088, 0.577, 1.401], [4.444, 2.488, 1.985], [6.566, 7.775, 4.361], [6.429, 2.541, 3.875]], "Sn": [[10.559, 6.384, 2.755], [4.295, 7.534, 8.076], [2.98, 4.252, 8.941], [2.395, 1.181, 10.114], [8.169, 9.304, 0.708], [1.519, 6.132, 5.636], [9.715, 1.055, 10.023], [6.492, 6.546, 2.687], [4.48, 4.798, 5.728], [5.623, 1.424, 5.304], [8.852, 9.192, 4.201], [1.112, 9.544, 1.817], [1.226, 3.676, 0.994], [0.155, 3.033, 3.887], [1.432, 9.349, 4.999], [1.583, 9.21, 7.989], [5.953, 1.138, 0.817], [8.443, 3.955, 1.027], [9.737, 7.273, 7.782], [7.515, 4.041, 4.761], [3.27, 1.213, 2.961], [4.496, 8.813, 0.524]]}}, "structure_relaxed_by_dft": {"cubic_cell_side_angstrom": 10.63, "positions_angstrom": {"Al": [[9.987, 4.084, 8.492], [5.854, 9.378, 3.382], [6.866, 6.993, 5.915], [5.585, 3.694, 2.516], [5.551, 5.512, 10.413], [8.478, 6.508, 10.388]], "In": [[1.43, 6.733, 10.535], [9.528, 1.698, 6.571], [7.538, 9.891, 7.353], [4.871, 0.24, 8.499], [2.14, 1.988, 6.59], [6.716, 3.226, 8.365]], "O": [[0.561, 7.839, 9.014], [0.016, 9.87, 3.625], [0.08, 8.783, 6.551], [6.781, 2.931, 1.371], [3.029, 5.379, 4.595], [2.907, 4.11, 6.91], [4.118, 0.235, 10.54], [5.156, 8.076, 2.308], [5.049, 0.07, 2.386], [7.806, 5.576, 5.832], [5.642, 10.137, 4.934], [6.335, 1.071, 7.126], [7.814, 4.892, 2.853], [1.855, 2.783, 2.826], [9.004, 2.748, 4.753], [2.567, 8.397, 0.816], [8.093, 7.965, 6.747], [1.548, 5.523, 1.674], [7.586, 9.672, 2.745], [8.0, 0.722, 0.49], [9.066, 7.283, 3.783], [10.042, 3.196, 2.009], [9.001, 0.449, 8.256], [0.971, 4.628, 9.658], [1.007, 0.103, 9.133], [2.597, 9.921, 3.489], [5.308, 5.252, 1.519], [7.265, 5.162, 10.35], [9.216, 5.723, 8.898], [0.67, 1.604, 5.18], [9.06, 3.089, 9.899], [3.366, 9.12, 8.888], [9.603, 5.621, 0.94], [5.842, 3.441, 6.285], [5.928, 1.774, 9.562], [5.663, 9.046, 7.745], [7.643, 7.353, 1.205], [1.204, 7.457, 4.185], [2.961, 6.24, 9.025], [2.972, 3.163, 10.618], [5.154, 7.203, 9.984], [0.404, 2.773, 7.692], [5.019, 4.474, 9.068], [0.661, 2.09, 10.577], [3.689, 1.876, 4.919], [10.097, 10.121, 0.71], [0.171, 5.726, 6.958], [8.547, 8.15, 9.603], [5.299, 6.425, 6.664], [8.512, 10.57, 5.58], [6.229, 9.705, 0.105], [0.238, 4.972, 4.221], [2.242, 10.419, 6.477], [0.149, 7.817, 1.429], [2.598, 7.684, 6.639], [8.516, 3.408, 7.418], [3.295, 1.741, 8.32], [5.609, 4.938, 3.994], [2.084, 0.568, 1.412], [4.432, 2.481, 1.989], [6.537, 7.764, 4.352], [6.428, 2.527, 3.869]], "Sn": [[10.528, 6.363, 2.755], [4.278, 7.525, 8.056], [2.96, 4.232, 8.911], [2.394, 1.19, 10.111], [8.154, 9.288, 0.709], [1.532, 6.079, 5.616], [9.696, 1.062, 10.029], [6.497, 6.535, 2.685], [4.479, 4.78, 5.71], [5.627, 1.411, 5.3], [8.847, 9.179, 4.223], [1.108, 9.517, 1.831], [1.229, 3.681, 1.001], [0.147, 2.998, 3.87], [1.475, 9.285, 5.007], [1.564, 9.21, 7.985], [5.946, 1.147, 0.822], [8.428, 3.947, 1.017], [9.719, 7.258, 7.742], [7.512, 4.033, 4.766], [3.269, 1.2, 2.968], [4.486, 8.802, 0.523]]}}, "run_times": ["r²SCAN response to a field in our DFT code, 4 runs (96 to 104 atoms): 25 to 34 s each on one H100."]}